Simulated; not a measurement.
{"formula": "WSe2", "space_group": "P6_3/mmc", "property": "point defect", "of": {"defect": "V on W's site"}, "method": {"name": "HSE06 supercell at one k-point, with the atoms relaxed from where r²SCAN+rVV10 left them after a search in PBEsol, and corrected for its size", "program": "VASP 6.6.1, with our DFT code for the band gap and the permittivities, and pydefect 0.10.1 for the correction", "known_error": "Twelve levels of V to Ni in five semiconductors, none an oxide or halide, lay 0.2 eV too near the valence band on average and up to 0.75; those tests had no relaxation in the hybrid. This method failed a later check on 3d metals on a host atom's site, though it would have passed without the cases in Ge. It missed 10 of 29 measured levels, and we allowed at most a fifth. With each missed one put at a band edge, it was off by 22% of the gap on average, and a guess of mid-gap by 22%. That leaves out 16 more, which it hadn't settled or hadn't been run for. Of the 14 in hosts other than Ge it missed 1, and was off by 9%, against that guess's 22%."}, "notes": ["Charges from +1 to −1 were calculated, in a supercell of 54 atoms whose images lie 9.9 Å apart. There, at one mean-value k-point, away from Γ, VASP relaxed 13 defect structures with PBEsol, and then, with r²SCAN+rVV10, the best at each charge that the defect held. A relaxation stops, often at its first step in the second functional, once it is predicted to gain under 4 meV more in the first or 8 meV in the second, and that gain is counted. One that runs out of steps may have up to 50 meV left. The size correction (after Kumagai and Oba) uses a static permittivity of 6.4 to 14.6 by axis.", "Where V has a partly filled d or f shell, its levels are less sure, since its starting structures and spins are r²SCAN's, and a hybrid too can misplace such a shell.", "Only the nearest neighbours are listed, so longer bonds may be left out.", "The remaining notes are on the crystal's structure and ground state.", "The gap in r²SCAN+rVV10 is typically 20 to 30% too narrow, by our tests."], "caution": "Some of these results are doubtful; see the notes after them.", "structure": {"cell": {"a": 3.3, "c": 13.149}, "sites": [["W", "2c", "1/3", "2/3", 0.25], ["Se", "4f", "1/3", "2/3", 0.6233]], "relaxed_in": "r²SCAN+rVV10", "starting_structure": "a measured one from the Crystallography Open Database"}, "values": {"host_band_gap_eV": 1.52, "stable_charges": [0, -1], "transition_levels": [{"charges": "0/-1", "above_valence_band_eV": 0.34, "below_conduction_band_eV": 1.18}], "capture_of_a_carrier": {"charge_before": 0, "captures": "electron", "zero_phonon_line_eV": 1.18, "relaxation_energy_eV": 0.01, "mean_phonon_energy_meV": null, "huang_rhys_factor": null, "classical_barrier_to_nonradiative_capture_eV": null, "emission_peak_if_radiative_eV": 1.17, "emission_width_at_300_K_eV": 0.06}}, "ground_state": {"method": "r²SCAN+rVV10", "program": "our DFT code", "energy_above_hull_meV_per_atom": 0, "magnetic_order": "none"}, "notes_on_the_results": {"notes": ["VASP then relaxed the perfect cell and three of the defect's structures in HSE06, on the same lattice but without dispersion forces. The perfect cell's atoms moved by up to 0.02 Å, which gained 0.13 eV, and the defect's structures were given the same moves beforehand. The valence-band top is the perfect cell's highest level, moved by r²SCAN's step from its k-point to the true top. The gap of 1.52 eV is HSE06's by our DFT code on r²SCAN's structure, plus the 0.02 eV by which relaxing widened it at the cell's k-point. These values leave out spin–orbit coupling, which narrows the ground state's gap by 0.08 eV.", "With r²SCAN+rVV10, VASP also ran the states that are stable or nearly so in a larger supercell, of 114 atoms whose images lie 14.4 Å apart, but at a charge of 0, a carrier that was held in the first cell didn't stay localised there. So they all keep the first cell's energies, of which that state's is less sure than usual.", "As the Fermi level rises through the gap, the defect's charge goes from 0 to −1. (0/−1) lies 0.34 eV above the valence-band top and 1.18 eV below the conduction-band bottom. No positive state was found to be stable in the gap (though the crossing (+1/0) lies only 0.16 eV inside the valence band).", "Counting from the valence-band top, the study from r²SCAN+rVV10's energies, in HSE06's gap of 1.50 eV on r²SCAN's structure, has (0/−1) at 0.30 eV.", "At a charge of 0, with one unpaired electron and 64% of the atoms' spin on one V, it has 6 Se at 2.47 Å, where W had 6 Se at 2.52 Å. At a charge of −1, it has 6 Se at 2.46 Å, where W had 6 Se at 2.52 Å.", "The defect's own relaxation in HSE06 gained 0.00 eV at +1, 0.01 eV at 0 and 0.00 eV at −1.", "At a charge of 0 the defect can capture an electron from the conduction-band bottom, which frees 1.18 eV. The atoms then move, by 0.5 amu^½ Å in mass-weighted distance, and give 0.01 eV to phonons, so the emission peaks at 1.17 eV. They relax too little within the cell for the phonons' energy to be told from noise, but by a classical estimate the band is 0.06 eV wide at half its height at 300 K. As it came, that energy is 28 meV, for a Huang–Rhys factor of 0.5, which is only for information. The two states' parabolas cross 26.7 eV up, which is the classical barrier to capture without light. Any error in HSE06's gap passes into these energies. This isn't the light of a transition within V's own d or f shells, which wasn't calculated. With so little relaxation the barrier can't be told from noise either. In our one test, HSE06 put the emission of C in GaN 0.6 eV too low."]}, "run_times": {"this_property": ["Our DFT code, r²SCAN single point, 2 runs (6 atoms): 4 s (363 k-points) and 6 s (98 k-points) on 4 vCPUs.", "Our DFT code, r²SCAN single point with band energies, 3 runs (6 atoms): from 4 s (98 k-points, bands at 27 k-points) to 15 s (243 k-points, bands at 4 k-points) on 4 vCPUs, summing to 28 s.", "Our DFT code, HSE06 single point with band energies (6 atoms, 128 k-points, bands at 3 k-points): 21 s on 16 vCPUs (AMD EPYC).", "Our DFT code, r²SCAN DFPT Γ-point phonons, permittivity and Born charges with their ground state (6 atoms, 128 k-points, 128-point k-mesh for the density and further k-points of its own for the field's response): 44 s on 4 vCPUs (AMD EPYC 9R45).", "pydefect, finite-size charge corrections, 18 runs: 2 to 4 s each on 4 vCPUs (Intel Xeon), summing to 42 s.", "Its runs, timed or not, include those on the perfect crystal, and the semilocal search for the defect's structures."]}}